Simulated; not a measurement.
{"formula": "C10H6O4", "space_group": "Fdd2", "property": "orbital make-up of the electronic states", "method": {"name": "r²SCAN+rVV10, with Löwdin's projections of the states", "program": "our DFT code", "known_error": "In our tests on 61 crystals, our DFT code and VASP agreed within 0.05 eV on a centre and 1 point on a share nine times in ten, but another choice of orbitals often changes a share by 10 to 60% of itself, and typically moves a centre by 0.1 eV, or by 0.3 for an early metal's d and 0.7 for a metal's p."}, "notes": ["Our DFT code projects the states on free atoms' orbitals, made orthogonal by Löwdin's method, and our own script averages over energy, so counts and shares are approximate.", "A shell's centre is the mean energy of the middle 80% of its filled states, over all its element's atoms, and its marks are the means around their 10% and 90% points. Its count includes its share of the bonds, so a formally empty shell has one too.", "What a shell has below the lowest energy that is counted, as in the 2s bands of N, O and F, is left out, so its count can be short.", "Energies are from the valence-band top, and states are counted down to −12 eV. A shell may have gaps between its marks, so its centre is a mean and needn't be a level. Weight in a distant band can pull a mark far out, and the centre too.", "The shares of the highest filled and the lowest empty state are means over any states that are degenerate with them. Those within 0.3 eV can differ, since a flatter band nearby can outweigh that state.", "The rest of the states lies in shells that aren't named, such as most elements' outer s, or in no orbital, as between the atoms.", "The remaining notes are on the crystal's structure and ground state.", "In a crystal of molecules, the gap in r²SCAN+rVV10 was typically 35 to 45% narrower than by G₀W₀ in our tests."], "structure": {"cell": {"a": 14.665, "b": 29.849, "c": 3.541}, "sites": [["C", "16b", 0.0014, 0.0256, 0], ["C", "16b", 0.0357, 0.1782, 0.5906], ["C", "16b", 0.0799, 0.4521, 0.6219], ["C", "16b", 0.0873, 0.1426, 0.4733], ["C", "16b", 0.0891, 0.2167, 0.5269], ["H", "16b", 0.0324, 0.3234, 0.205], ["H", "16b", 0.0757, 0.1069, 0.473], ["H", "16b", 0.0723, 0.2511, 0.5884], ["O", "16b", 0.0692, 0.0451, 0.8772], ["O", "16b", 0.0814, 0.4063, 0.5911]], "relaxed_in": "r²SCAN+rVV10", "starting_structure": "a measured one from the Crystallography Open Database"}, "values": {"filled_shells": {"C 2p": {"electrons_per_atom": 2.6, "centre_eV": -5.02, "lower_mark_eV": -9.6, "upper_mark_eV": -0.8}, "H 1s": {"electrons_per_atom": 0.7, "centre_eV": -6.48, "lower_mark_eV": -9.9, "upper_mark_eV": -4.3}, "O 2p": {"electrons_per_atom": 4.3, "centre_eV": -4.42, "lower_mark_eV": -8.1, "upper_mark_eV": -0.8}}, "shares_within_0.3_eV_of_the_valence_band_top_percent": {"O 2p": 51, "C 2p": 45, "the rest": 4}, "shares_within_0.3_eV_of_the_conduction_band_bottom_percent": {"C 2p": 62, "O 2p": 34, "H 1s": 1, "the rest": 3}, "shares_of_the_highest_filled_state_percent": {"C 2p": 88, "O 2p": 11, "the rest": 1}, "shares_of_the_lowest_empty_state_percent": {"C 2p": 61, "O 2p": 35, "H 1s": 1, "the rest": 4}}, "ground_state": {"method": "r²SCAN+rVV10", "program": "our DFT code", "energy_above_hull_meV_per_atom": 351, "magnetic_order": "none"}, "notes_on_the_results": {"notes": ["The remaining notes are on the crystal's structure and ground state.", "Its volume ends 10% smaller and its cell's c ends 6% shorter than in the measured structure from which it began. The calculation leaves out thermal and zero-point expansion."]}, "run_times": {"this_property": ["Our DFT code, r²SCAN+rVV10 single point with density of states (40 atoms, 8×8×8 k-mesh, 16×16×16 k-mesh for the density of states): 9.2 min on 16 vCPUs (Intel Xeon)."]}}